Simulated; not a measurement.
{"formula": "CHCl3", "space_group": "Pnma", "property": "relaxed structure and formation energy", "method": {"name": "r²SCAN+rVV10", "program": "dft", "known_error": "On molecular and organic crystals with hydrogen in our tests, none with a Hubbard U, it put 14 formation energies 0.1 eV per atom below their measured enthalpies, and made volumes 5% too small, on average. Its competing phases and elements may have used any of our builds. Put on one zero, their energies agreed within 0.13 meV per atom in nine of ten, but about one magnetic run in fifty ended in another state."}, "notes": ["A learned potential took the relaxation's first steps, and DFT finished it. No distortion of lower symmetry was looked for, except any that an order of spins or orbitals brings, so the crystal may be unstable against one.", "The hull is built from a list of measured and predicted phases of these elements, in the same method. Most of those were relaxed by a learned potential and then loosely by DFT, which in a few left the potential's cell as it was.", "The formation energy leaves out zero-point energy, which matters with so much hydrogen.", "The cohesive energy is relative to free atoms, and not to free molecules.", "An organic compound can lie far above the hull and still keep, since its bonds change only over high barriers.", "A label such as Cl1 counts that element's sites, in the structure's order.", "The formation energy is relative to graphite, H₂ molecules and Cl₂ molecules.", "Our list of phases has no other structure of this formula, so none was compared.", "In a crystal of molecules, the gap in r²SCAN+rVV10 was typically 35 to 45% narrower than by G₀W₀ in our tests."], "structure": {"cell": {"a": 7.252, "b": 9.292, "c": 5.745}, "sites": [["C", "4c", 0.0858, 0.25, 0.0214], ["H", "4c", 0.4403, 0.25, 0.4339], ["Cl", "4c", 0.1027, 0.25, 0.7138], ["Cl", "8d", 0.1877, 0.0941, 0.1431]], "relaxed_in": "r²SCAN+rVV10", "before_relaxation": {"source": "a measured one from the Crystallography Open Database", "space_group": "Pnma", "cell": {"a": 7.442, "b": 9.458, "c": 5.803}, "sites": [["C", "4c", 0.0876, 0.25, 0.0211], ["H", "4c", 0.466, 0.25, 0.442], ["Cl", "4c", 0.1061, 0.25, 0.7189], ["Cl", "8d", 0.1868, 0.0978, 0.141]]}}, "values": {"formation_energy_eV_per_atom": -0.353, "energy_above_hull_meV_per_atom": 60, "cohesive_energy_eV_per_atom": 3.15, "band_gap_eV": 4.99, "gap_is_direct": true, "least_direct_gap_eV": 4.99, "density_g_per_cm3": 2.05, "volume_Å3_per_atom": 19.36, "magnetic_order": "none", "dimensions_of_bonding": 0, "is_polar": false, "nearest_neighbours_Å": {"C–H": 1.09, "C–Cl": 1.77}, "neighbours": {"C": "1 H at 1.09 Å and 3 Cl at 1.77 Å", "H": "1 C at 1.09 Å", "Cl1": "1 C at 1.77 Å", "Cl2": "1 C at 1.77 Å"}, "lowest_mixture_of_other_formulas": [{"formula": "C2Cl6", "space_group": "Pnma", "share_of_atoms": 0.533, "formation_energy_eV_per_atom": -0.301, "structure_is_from": "the Materials Project"}, {"formula": "HCl", "space_group": "Cmc2_1", "share_of_atoms": 0.4, "formation_energy_eV_per_atom": -0.632, "structure_is_from": "the Materials Project"}, {"formula": "C", "share_of_atoms": 0.067}], "energy_above_that_mixture_meV_per_atom": 60}, "measured": ["Measured at 120 K: a = 7.442 Å, b = 9.458 Å and c = 5.803 Å (Yufit and Howard, CrystEngComm, 2009; COD 7211802). The relaxed volume is 5.2% smaller. In the measured cell, the relaxed fractional coordinates put every atom but H within 0.04 Å of its measured place, and every H within 0.20 Å. A measured place of H is often rough, above all where it was found with X-rays, which hardly see H and put it too near the atom that it is bonded to.", "The measured melting point is 210 K (quoted by Wikipedia).", "Measured: volume 20.42 Å³/atom (120 K, diffraction)."], "notes_on_the_results": {"notes": ["Its volume ends 5% smaller than in the measured structure from which it began. The calculation leaves out thermal and zero-point expansion.", "The strongest bonds, judged by their lengths, form separate CHCl₃ groups, and the shortest contact between those is H–Cl at 2.87 Å. Between atoms other than H it is Cl–Cl at 3.48 Å.", "No moments survive from a start with parallel spins.", "The band gap is direct, at a point near k = (0, 0, 0.33). Here k is in the reciprocal axes of the conventional cell."]}, "run_times": {"relaxation_and_ground_state": ["r²SCAN+rVV10 single point (20 atoms, 24 k-points, spin-polarised): 28 s on 4 vCPUs (Intel Xeon Platinum 8259CL).", "r²SCAN+rVV10 relaxation, 2 runs (20 atoms): 22 s (96 k-points, 2 steps) and 42 s (24 k-points, 9 steps) on 4 vCPUs (Intel Xeon).", "r²SCAN+rVV10 single point with band energies, 3 runs (20 atoms, 24 k-points): from 10 s (bands at 7 k-points) to 45 s (bands at 58 k-points) on 4 vCPUs (Intel Xeon), summing to 76 s.", "Together these used 11 vCPU-minutes."]}}